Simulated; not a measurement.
{"step": "W(CO)6* → W(CO)5* + CO*", "face": "tetragonal WSi₂(112)", "about": "Part of a network of reactions for the thermal atomic layer deposition of WSi2 on itself. The slab was cut from the crystal at rev-vdW-DF2's lattice (a = 3.226, c = 7.858 Å), and is 8.4 Å thick, with its lowest 57% of atoms held and Si outermost. In rev-vdW-DF2 it had the lowest surface energy of 19 endings of 9 low-index faces that aren't polar, each in its smallest cell, at chemical potentials midway between those of the film's equilibria with its two neighbouring solids. In rev-vdW-DF2's tests of this slab with Cl, CO and an adatom, a finer k-mesh than the energies' moved an energy of adsorption by up to 0.005 eV (0.3%), a wider cell (where the site was the same) by 0.04 eV (2.4%), and more held layers by 0.09 eV (5.5%), where the percentages are of those energies' mean size. Its outer atoms shift off their symmetric places, in patterns that lie within 0.02 eV a cell of one another. The film is taken to be this form of the crystal, though it may grow in another, or be amorphous.", "method": "Plane-wave PAW DFT in our DFT code. rev-vdW-DF2 made the structures and vibrations, from starts that learned potentials proposed, and r²SCAN+rVV10, optB88-vdW and RPBE are single points on those structures. optB88-vdW is close kin to rev-vdW-DF2, so their agreement shows little, and RPBE has no dispersion, so it binds large fragments too weakly. A star marks what is adsorbed. Each fragment is alone in its cell on a clean face, where a film that grows is crowded and rough. Energies are electronic, with no zero-point energy unless they say so. The slab is W32Si80, with its lowest 64 atoms held, in a cell of 1.66 nm² by 27.5 Å, with a dipole correction. Its k-mesh is 2×2 shifted for structures and 3×3 shifted for energies, which are extrapolated from a Gaussian smearing of 0.2 eV. Each energy had a search for lower electronic states. rev-vdW-DF2's also tested for a magnet, and the other methods have spin only where it found one. Wavenumbers are with the slab held still, so by the reduced mass the stretch of a bond to one of its atoms is too low, by up to about half where that atom is much the lighter. Reactants and products are each at their lowest found, and apart, from runs that aren't among those timed here. For a metal complex that any cycle doses, a whole silane, H2, O2, O3 and N2O, that is only among the forms in which it lands from the gas. Free molecules and solids were relaxed in rev-vdW-DF2 too, in cells and meshes of their own, and each method has one cutoff for them and the slab. Atoms count as bonded within 1.22 times the sum of their covalent radii plus 0.1 Å, and hollows of different stacking aren't told apart.", "search": "The learned potential PET-MAD began 18 scans and 40 guesses with the bonds half made, and refined the lowest, which it also tried at 24 other places. Another learned potential climbed from 32 copies of the lowest tops. A second search began from a low pose of W(CO)6* that DFT had relaxed, and DFT also tried pulling that apart. DFT tried 5 of the lowest paths, and a lower one may exist. Moves between sites and conformers are taken to be faster than the step. One calculator jumped between all these structures, which is the likely cause of any warning on its trajectory's energy.", "known_errors": ["Against 15 barriers of small molecules on Ru, Rh, Ir and NiAl, derived from measurements (three are those of functionals that match molecular beams, one of them RPBE), the mean absolute error was 0.41 eV (46% of the mean size) in rev-vdW-DF2, 0.50 (55%) in r²SCAN+rVV10, 0.35 (39%) in optB88-vdW and 0.16 (18%) in RPBE. On average rev-vdW-DF2 put the 7 from the gas 0.56 eV (77%) too low, the 5 splittings on the surface 0.29 eV (31%) too low and the 3 recombinations 0.28 eV (22%) too high. In rev-vdW-DF2, 29 differences between them of over 0.2 eV (0.87 on average) were 58% off, and 86% had the right sign. So rev-vdW-DF2 missed our pass mark (0.2 eV and 25%, with differences under 50% off and 85% right in sign). RPBE met it. Trends between faces are barely tested. No measured case had a halogen, a precursor or a large ligand, or was on Mo or a silicide.", "In all 26 whole reactions that were checked against tabulated enthalpies (of metal halides, carbonyls and RuO₄), all four methods put the way from the gaseous precursor to the film too far uphill, by a mean 1.6 to 1.9 eV a molecule (47% to 57% of the mean size). Their spread doesn't show this error, and how it's shared among the steps is unknown.", "A random 162 steps were searched again on PET-MAD alone, about three times as hard and from another seed. In rev-vdW-DF2 its top was over 0.1 eV lower (about 14% of a typical barrier) in 24, and that much higher in 11. Only 10 of the lower ones were converged saddles that lead to the products, and those were at most 0.5 eV lower.", "As a test of the program alone, VASP made r²SCAN+rVV10 single points on the same structures for 1099 steps of smaller fragments without spin. Its barriers differed from our DFT code's by a mean 0.004 eV (0.6% of their mean size), and by at most 0.03."], "outcome": "The top is a saddle that was converged on DFT's forces, with a negative curvature along its mode. DFT relaxations from its two sides gave the structures before and after it. Those could stop at 0.05 eV/Å, so either may be a shelf and no true minimum.", "top_above_the_reactants_eV": {"rev-vdW-DF2": 0.28, "r²SCAN+rVV10": 0.18, "optB88-vdW": 0.37, "RPBE": 0.5, "range": "0.32 eV, 96% of their mean size (0.19 eV without RPBE)"}, "top_above_the_free_molecule_eV": {"rev-vdW-DF2": -0.47, "r²SCAN+rVV10": -0.75, "optB88-vdW": -0.48, "RPBE": 1.33, "range": "2.08 eV, 275% of their mean size (0.28 eV without RPBE)", "signs": "differ, but only by RPBE's"}, "reaction_energy_eV": {"rev-vdW-DF2": -0.4, "r²SCAN+rVV10": -0.49, "optB88-vdW": -0.29, "RPBE": -0.07, "range": "0.42 eV, 134% of their mean size (0.20 eV without RPBE)", "signs": "agree"}, "rates": {"about": "By transition-state theory, at kT/h over the highest in free energy of the top and the two sides, with no tunnelling, diffusion or count of equivalent paths. Where two fragments meet, a constant is per site, and is to be multiplied by both coverages. The adsorbate's atoms vibrate harmonically on a rigid slab, with imaginary modes and those under 50 cm⁻¹ raised to that, which understates the entropy of what is loosely bound.", "°C": [200, 300, 400], "forward": {"rev-vdW-DF2_zero_point_change_to_the_top_eV": -0.01, "rev-vdW-DF2_prefactor_over_the_top_at_300_°C_per_s": "6.6e+11", "log10_rate_constant_per_s": {"rev-vdW-DF2": [8.9, 9.4, 9.8], "r²SCAN+rVV10": [10.0, 10.3, 10.5], "optB88-vdW": [8.0, 8.6, 9.1], "RPBE": [6.6, 7.5, 8.2], "range": [3.4, 2.8, 2.3], "range_without_RPBE": [2.0, 1.7, 1.4]}}, "backward": {"rev-vdW-DF2_zero_point_change_to_the_top_eV": 0.0, "rev-vdW-DF2_prefactor_over_the_top_at_300_°C_per_s": "1.5e+12", "log10_rate_constant_per_s": {"rev-vdW-DF2": [4.9, 6.2, 7.1], "r²SCAN+rVV10": [5.0, 6.2, 7.1], "optB88-vdW": [5.1, 6.3, 7.2], "RPBE": [6.1, 7.1, 7.9], "range": [1.2, 0.9, 0.8], "range_without_RPBE": [0.2, 0.1, 0.1]}}, "from_the_gas": {"about": "Of an ideal gas that is trapped at every collision, and then either leaves or takes this step, on 15 sites a nm².", "collisions_per_site_and_s_at_10_Pa": [4300.0, 3900.0, 3600.0], "log10_chance_per_collision": {"rev-vdW-DF2": [-2.0, -2.7, -3.2], "r²SCAN+rVV10": [0.0, -0.4, -1.1], "optB88-vdW": [-1.9, -2.7, -3.2], "RPBE": [-21.1, -18.5, -16.7], "range": [21.1, 18.1, 15.6], "range_without_RPBE": [2.0, 2.3, 2.1]}}}, "in_rev-vdW-DF2": {"apart": {"W(CO)6*": "W to 1 Si; C to 2 Si; O to 1 Si", "W(CO)5*": "W to 1 Si and 1 W; C to 2 Si and 1 W; O to 1 Si", "CO*": "C to 1 W"}, "along_the_path": {"before": {"eV_against_the_top_on_the_structures_mesh": -0.01, "parting_W1–C12_Å": 2.5, "bonded": "W to 1 Si; C to 2 Si and 1 W; O to 1 Si"}, "top": {"eV_against_the_top_on_the_structures_mesh": 0.0, "parting_W1–C12_Å": 2.74, "bonded": "W to 1 Si; C to 2 Si and 1 W; O to 1 Si"}, "after": {"eV_against_the_top_on_the_structures_mesh": -0.52, "parting_W1–C12_Å": 4.19, "bonded": "W to 1 Si; C to 2 Si and 1 W; O to 1 Si"}}, "at_the_top": {"bonds_to_the_slab_Å": {"W1–Si(s)": [2.64], "C12–Si(s)": [1.88, 2.23], "C12–W(s)": [2.12], "O13–Si(s)": [1.71]}, "own_bonds_Å": {"W1–C2": 1.99, "C2–O3": 1.15, "W1–C4": 2.04, "C4–O5": 1.16, "W1–C6": 2.04, "C6–O7": 1.16, "W1–C8": 2.08, "C8–O9": 1.15, "W1–C10": 2.09, "C10–O11": 1.15, "C12–O13": 1.4}, "bader_charge_e": -1.85, "bader_charges_e": {"W1": 1.47, "C2": 0.85, "O3": -1.08, "C4": 0.8, "O5": -1.12, "C6": 0.77, "O7": -1.11, "C8": 0.85, "O9": -1.11, "C10": 0.88, "O11": -1.1, "C12": -0.68, "O13": -1.28}, "work_function_eV": {"clean": 4.64, "with_it": 4.72}, "d_band_centre_of_the_bonded_atoms_when_clean_eV": -0.3, "largest_move_of_a_slab_atom_Å": 0.54, "wavenumbers_cm-1": "7i 31 39 48 68 72 76 82 97 101 109 118 124 261 296 349 360 368 373 389 397 416 423 454 465 482 492 526 540 552 565 569 605 960 1931 1941 1976 1983 2039", "structure_Å": "W1 0.00 0.00 2.27; C2 -0.27 -0.19 4.23; O3 -0.45 -0.30 5.37; C4 -0.05 -2.04 2.36; O5 -0.12 -3.16 2.63; C6 -2.03 0.11 2.43; O7 -3.15 0.14 2.73; C8 -0.04 2.05 2.60; O9 -0.13 3.14 2.95; C10 2.02 -0.27 2.72; O11 3.07 -0.51 3.12; C12 1.94 0.90 0.56; O13 2.35 1.99 1.34; Si(s) -1.19 -0.57 -0.02; W(s) 0.60 0.93 -1.08; Si(s) 3.22 -0.05 -0.42; Si(s) 2.01 3.07 0.05"}}, "notes": ["Whatever has over nine atoms other than H is in a wider cell than the rest. Each energy is taken against its own cell's clean slab.", "In RPBE the reactant lies above the free molecule at this structure, so that method's rates here mean little."], "run_times": ["a search for a fragment's poses with the learned potential PET-MAD (125 atoms): 2,199 s on 16 vCPUs (AMD EPYC).", "a search for a step's saddles with the learned potential PET-MAD, 2 runs (125 atoms): 2,007 to 2,197 s each on 16 vCPUs (AMD EPYC).", "rev-vdW-DF2 search for a saddle and its ends in our DFT code, with the learned potential PET-MAD choosing the steps, 4 runs (125 atoms): 1,314 to 5,231 s each on 16 vCPUs (AMD EPYC, Intel Xeon).", "rev-vdW-DF2 relaxation of a slab in our DFT code (112 atoms): 51 s on 16 vCPUs (AMD EPYC).", "rev-vdW-DF2 single point on a slab in our DFT code, with a search for lower electronic states, 3 runs (112 to 125 atoms): 35 to 420 s each on 16 vCPUs (AMD EPYC).", "r²SCAN+rVV10 single point on a slab in our DFT code, with a search for lower electronic states, 2 runs (112 to 125 atoms): 165 to 355 s each on 16 vCPUs (AMD EPYC).", "optB88-vdW single point on a slab in our DFT code, with a search for lower electronic states, 2 runs (112 to 125 atoms): 110 to 146 s each on 16 vCPUs (AMD EPYC).", "RPBE single point on a slab in our DFT code, with a search for lower electronic states, 2 runs (112 to 125 atoms): 62 to 101 s each on 16 vCPUs (AMD EPYC).", "searches for saddles and their ends with a learned potential, and not DFT (125 atoms): 36 s on one shared H100.", "rev-vdW-DF2 force constants of an adsorbate by finite differences in our DFT code, 3 runs (125 atoms): 835 to 981 s each on 16 vCPUs (AMD EPYC)."]}